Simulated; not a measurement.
{"formula": "Ba2Ca6Pt", "space_group": "Fm-3m", "property": "magnetic ground state among collinear orders", "method": {"name": "r²SCAN", "program": "dft", "known_error": "On metals with no moment on V to Ni or in an f shell in our tests, it told rightly whether a magnet has a net moment or is an antiferromagnet in 4 of 7, gave moments to 7 of 18 that have no magnetic order, and made weak magnets' moments several times too large. Its competing phases and elements may have used any of our builds. Put on one zero, their energies agreed within 0.13 meV per atom in nine of ten, but about one magnetic run in fifty ended in another state."}, "notes": ["The moments are spins alone, and a site's is that within a sphere whose radius is about 0.4 of its atom's shortest bond.", "The values with spin–orbit coupling rest on a further run, with no atom moved and the spins started along c. All the others leave it out."], "caution": "Some of these results are doubtful; see the notes after them.", "values": {"magnetic_order": "ferromagnetic", "kind_of_order_is_decided_in_this_method": true, "net_moment_μB_per_formula_unit": 0.88, "magnetisation_T": 0.026, "site_moments_μB": {"Ba": 0.08}, "spin_polarisation_at_fermi_level_percent": -10, "with_spin_orbit": {"net_spin_moment_μB_per_formula_unit": 0.27}, "without_it_on_the_same_k_points": {"net_spin_moment_μB_per_formula_unit": 0.29}, "list_of_orders": [{"order": "parallel spins", "energy_meV_per_magnetic_atom": 0}, {"order": "no moments", "energy_meV_per_magnetic_atom": 7.9}]}, "structure": {"cell": {"a": 11.628}, "sites": [["Ba", "8c", 0.25, 0.25, 0.25], ["Ca", "24e", 0.2438, 0, 0], ["Pt", "4a", 0, 0, 0]], "relaxed_in": "r²SCAN", "starting_structure": "a calculated one from the Alexandria database"}, "ground_state": {"method": "r²SCAN", "program": "dft", "energy_above_hull_meV_per_atom": 15}, "notes_on_the_results": {"notes": ["By their coarse meshes of k-points, the list's energies can be several meV off.", "The polarisation is averaged over about 0.1 eV, and is negative since it favours the minority spin.", "DFT often gives a metal weak moments that the real one lacks, so this one's may not be real.", "This is the lowest state found from four collinear starts. The list's distances and energies, per Ba, are from rougher runs with fewer k-points, on the structure relaxed from parallel spins. With the two compared states relaxed and with the full k-points, the best other state lies 10.6 meV per Ba higher. Most of the moment lies outside the spheres of the atoms that count as magnetic, so these energies aren't couplings between those atoms' spins.", "Its states at the Fermi level have no value with spin–orbit coupling, since the ground state and the further runs with it and without it don't all have the same net moment, which may or may not be the coupling's doing."]}}